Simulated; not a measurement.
{"material": "ZrO2 with N on 1.56% of the anion sites and Cl on 1.56% of the anion sites, stress-free", "wanted": "its permittivity, stiffness and piezoelectric constants", "series": ["Fluorite oxides with 1 N on anion sites and 1 Cl on anion sites, in a cell of 32 formula units, stress-free: the host changes", "ZrO2 with 1 N on anion sites and 1 X on anion sites, in a cell of 32 formula units, stress-free: the element X changes", "ZrO2 with n N on anion sites and n Cl on anion sites, in a cell of 32 formula units, stress-free: the number n changes"], "method": "Plane-wave PAW DFT in our DFT code, at 0 K, in a neutral periodic cell of 32 formula units, Zr32O62NCl, with a smooth cutoff centred at 570 eV (510 in HSE06). Structures were searched with the learned potential PET-MAD, and relaxed on the forces of r²SCAN+rVV10. Vacancies and guest anions are on the lowest sites that a search of each stress-free phase found. The search for the tetragonal phase leans against forms in which Hf and Zr lose their eighth bond, so such a form can lie lower. The cell's edges are relaxed and its angles held, but for the monoclinic one. Values in r²SCAN, PBEsol, LDA and HSE06 are each relaxed again in that functional, on its own lattice. Gaps are between the last filled and the first empty level on four k-points that include Γ, after a search for lower electronic states. Optical permittivities and Born charges are by perturbation theory, on k-points that our DFT code refines. The ions' harmonic response, the stiffness and the Berry phases are by finite differences on the k-point (¼, ¼, ¼), and in HSE06 on those four points.", "definitions": "Permittivities are relative and at fixed strain, stiffnesses are at fixed field, and piezoelectric constants are the proper ones. All are those of one domain, with no part from moving walls, hopping defects or a change of phase. Axes 1, 2 and 3 are x, y and z, which lie along or near each cell's a, b and c. In the polar phase a is the long axis, and c points along the polarisation as counted from the fluorite structure. The tetragonal phase has a cell like the fluorite's, and its fourfold axis is that of its largest shift, which is usually a. d33f is along c, with the plane across it clamped. A mean is a third of the trace. The effective polar frequency is that at which one vibration with all the Born charges' strength would give the ions' part of the permittivity. The shifts are means along axis 3, for a field or a strain along it, and linearity is tested only there. Coordinations are Hoppe's effective ones.", "known_errors": ["Mean errors of r²SCAN+rVV10 against measurements at room temperature, with marks that were set beforehand: monoclinic and polar fluorites' static permittivity, 17% on 4 values (mark 25%); bulk yttria-stabilised zirconia's static permittivity, 21% on 4 values (mark 20%) and 44% on 1 change with doping, which misses; doped tetragonal and cubic films' static permittivity, 41% on 6 values (mark 25%), which misses; yttria-stabilised zirconia's optical permittivity, 9% on 1 value (mark 10%).", "For HfO2 and its alloys alone, the sizes were off by these amounts: static permittivity −31 to +145% (8 values).", "For ZrO2 and its alloys alone, the sizes were off by these amounts: static permittivity −11 to +27% (6 values); optical permittivity +9% (1 value).", "Laboratories differ by up to about half on these permittivities. Stiffnesses, piezoelectric constants, strained films and uncompensated vacancies weren't checked against measurements.", "Against denser k-meshes, in one or two doped cells, the semilocal permittivities, stiffnesses and e33 moved by 0.2% at most, and the shears' e by under 2%, but the one k-point splits tetragonal HfO2's two equal principal values by up to 6%.", "In 16 polar cells VASP, along our DFT code's patterns of shifts, differed on average by 2.9% in the ions' part of ε33, 3.7% in e33 and 0.6% in C33.", "In 3 doped hafnias, the standard deviation between two or three quasi-random arrangements was 0 to 2% in the monoclinic phase's mean static permittivity, 1 to 5% in the polar one's, 18 to 39% in the tetragonal one's and 7 to 43% in e33.", "In 5 doped zirconias, the standard deviation between two or three quasi-random arrangements was 0 to 1% in the monoclinic phase's mean static permittivity, 1 to 10% in the polar one's, 2 to 7% in the tetragonal one's and 3 to 32% in e33."], "doubts": ["Some of these results are doubtful; see the notes after them."], "phases": {"polar orthorhombic (Pca2₁)": {"mean_static_permittivity": {"r²SCAN+rVV10": 25.4, "r²SCAN": 26.4, "PBEsol": 26.7, "LDA": 24.8, "HSE06": 25.3}, "static_permittivity_11_22_33": {"r²SCAN+rVV10": [21.9, 26.9, 27.5], "r²SCAN": [22.4, 28.1, 28.6], "PBEsol": [23.1, 28.9, 28.2], "LDA": [21.7, 26.7, 26.1], "HSE06": [21.5, 26.9, 27.5]}, "mean_optical_permittivity": {"r²SCAN+rVV10": 5.14, "r²SCAN": 5.12, "PBEsol": 5.61, "LDA": 5.6, "HSE06": 4.76}, "e33_C_per_m2": {"r²SCAN+rVV10": -1.63, "r²SCAN": -1.49, "PBEsol": -1.54, "LDA": -1.73, "HSE06": -1.47}, "e31_C_per_m2": {"r²SCAN+rVV10": -1.73, "r²SCAN": -2.06, "PBEsol": -1.61, "LDA": -1.23, "HSE06": -2.17}, "e32_C_per_m2": {"r²SCAN+rVV10": -1.93, "r²SCAN": -1.96, "PBEsol": -1.82, "LDA": -1.71, "HSE06": -1.89}, "e15_C_per_m2": {"r²SCAN+rVV10": -0.27, "r²SCAN": -0.34, "PBEsol": -0.28, "LDA": -0.2, "HSE06": -0.36}, "e24_C_per_m2": {"r²SCAN+rVV10": 0.7, "r²SCAN": 0.7, "PBEsol": 0.74, "LDA": 0.74, "HSE06": 0.61}, "d33_pm_per_V": {"r²SCAN+rVV10": -2.6, "r²SCAN": -1.9, "PBEsol": -2.5, "LDA": -3.4, "HSE06": -1.8}, "d31_pm_per_V": {"r²SCAN+rVV10": -2.7, "r²SCAN": -4.3, "PBEsol": -2.5, "LDA": -0.8, "HSE06": -4.9}, "d32_pm_per_V": {"r²SCAN+rVV10": -3.3, "r²SCAN": -3.1, "PBEsol": -3.2, "LDA": -2.9, "HSE06": -2.7}, "d15_pm_per_V": {"r²SCAN+rVV10": -3.2, "r²SCAN": -4.2, "PBEsol": -3.4, "LDA": -2.2, "HSE06": -4.6}, "d24_pm_per_V": {"r²SCAN+rVV10": 8.3, "r²SCAN": 8.5, "PBEsol": 9.5, "LDA": 8.9, "HSE06": 7.1}, "d33f_pm_per_V": {"r²SCAN+rVV10": -4.46, "r²SCAN": -4.04, "PBEsol": -4.33, "LDA": -4.73, "HSE06": -3.81}, "C11_C22_C33_GPa": {"r²SCAN+rVV10": [369, 377, 366], "r²SCAN": [344, 375, 369], "PBEsol": [360, 365, 355], "LDA": [397, 383, 365], "HSE06": [340, 390, 384]}, "C23_C13_C12_GPa": {"r²SCAN+rVV10": [123, 104, 143], "r²SCAN": [122, 95, 130], "PBEsol": [122, 107, 142], "LDA": [130, 123, 163], "HSE06": [125, 91, 128]}, "C44_C55_C66_GPa": {"r²SCAN+rVV10": [84, 86, 122], "r²SCAN": [82, 80, 116], "PBEsol": [78, 82, 116], "LDA": [83, 91, 126], "HSE06": [86, 78, 117]}, "Hill_bulk_and_shear_moduli_GPa": {"r²SCAN+rVV10": [206, 106], "r²SCAN": [198, 103], "PBEsol": [202, 100], "LDA": [219, 107], "HSE06": [199, 105]}, "gap_eV": {"r²SCAN+rVV10": 4.11, "r²SCAN": 4.13, "PBEsol": 3.63, "LDA": 3.61, "HSE06": 5.19}, "lattice_constants_A": {"r²SCAN+rVV10": [5.288, 5.08, 5.1], "r²SCAN": [5.304, 5.09, 5.115], "PBEsol": [5.272, 5.068, 5.087], "LDA": [5.229, 5.034, 5.046], "HSE06": [5.286, 5.076, 5.1]}, "what_explains_them_in_r²SCAN+rVV10": {"volume_per_cation_site_A3": 34.24, "density_g_per_cm3": 6.002, "by_element": {"Zr": {"coordination": 6.7, "bond_A": 2.15, "bader_charge_e": 2.68, "mean_born_charge_e": 5.36, "shift_against_O_pm_per_MV_per_cm": 0.92, "shift_against_O_pm_per_percent_of_strain": -1.19}, "O": {"coordination": 3.4, "bond_A": 2.149, "bader_charge_e": -1.34, "mean_born_charge_e": -2.69}, "N": {"coordination": 3.8, "bond_A": 2.108, "bader_charge_e": -1.66, "mean_born_charge_e": -3.27, "shift_against_O_pm_per_MV_per_cm": 0.67, "shift_against_O_pm_per_percent_of_strain": -1.08}, "Cl": {"coordination": 3.1, "bond_A": 2.476, "bader_charge_e": -0.7, "mean_born_charge_e": -1.18, "shift_against_O_pm_per_MV_per_cm": -0.64, "shift_against_O_pm_per_percent_of_strain": 1.67}}, "largest_shear_stress_that_the_held_shape_leaves_GPa": 1.6, "anions'_mean_polar_shift_A": 0.295, "vacancies'_and_guest_anions'_sites": [{"what": "N", "bonded_sites": ["Zr", "Zr", "Zr", "Zr"]}, {"what": "Cl", "bonded_sites": ["Zr", "Zr", "Zr"]}], "effective_polar_frequency_per_cm": 303, "ions'_part_of_the_permittivity_33": {"linear": 22.4, "between fields of ±1 MV/cm": 22.4}, "with_the_ions_clamped": {"e33_C_per_m2": 0.64, "C33_GPa": 415}, "ions'_part_of_e33_C_per_m2": {"linear": -2.27, "between strains of ±0.5%": -2.27}}}, "tetragonal (P4₂/nmc)": {"mean_static_permittivity": {"r²SCAN+rVV10": 51.7, "r²SCAN": 49.5, "PBEsol": 34.6, "LDA": 44.7, "HSE06": 31.9}, "static_permittivity's_principal_values": {"r²SCAN+rVV10": [19.6, 57.6, 77.8], "r²SCAN": [19.7, 56.0, 72.8], "PBEsol": [23.6, 37.4, 42.6], "LDA": [21.0, 54.4, 58.6], "HSE06": [21.7, 34.0, 39.9]}, "mean_optical_permittivity": {"r²SCAN+rVV10": 5.13, "r²SCAN": 5.09, "PBEsol": 5.6, "LDA": 5.63, "HSE06": 4.74}, "Hill_bulk_and_shear_moduli_GPa": {"r²SCAN+rVV10": [171, 57]}, "gap_eV": {"r²SCAN+rVV10": 4.3, "r²SCAN": 4.33, "PBEsol": 3.71, "LDA": 3.68, "HSE06": 5.34}, "lattice_constants_A": {"r²SCAN+rVV10": [5.244, 5.115, 5.11], "r²SCAN": [5.272, 5.13, 5.124], "PBEsol": [5.209, 5.122, 5.108], "LDA": [5.154, 5.064, 5.059], "HSE06": [5.233, 5.129, 5.114]}, "share_of_Hf_and_Zr_with_eight_bonds_of_those_that_vacancies_allow": {"r²SCAN+rVV10": 0.72, "r²SCAN": 0.66, "PBEsol": 0.41, "LDA": 0.88, "HSE06": 0.41}, "what_explains_them_in_r²SCAN+rVV10": {"volume_per_cation_site_A3": 34.27, "density_g_per_cm3": 5.997, "by_element": {"Zr": {"coordination": 6.4, "bond_A": 2.146, "bader_charge_e": 2.68, "mean_born_charge_e": 5.4, "shift_against_O_pm_per_MV_per_cm": 3.0}, "O": {"coordination": 3.2, "bond_A": 2.146, "bader_charge_e": -1.35, "mean_born_charge_e": -2.71}, "N": {"coordination": 3.9, "bond_A": 2.113, "bader_charge_e": -1.69, "mean_born_charge_e": -3.36, "shift_against_O_pm_per_MV_per_cm": 1.65}, "Cl": {"coordination": 3.7, "bond_A": 2.55, "bader_charge_e": -0.7, "mean_born_charge_e": -1.26, "shift_against_O_pm_per_MV_per_cm": -0.7}}, "largest_shear_stress_that_the_held_shape_leaves_GPa": 1.1, "anions'_mean_tetragonal_shift_along_a_b_c_A": [0.29, 0.0, 0.01], "vacancies'_and_guest_anions'_sites": [{"what": "N", "bonded_sites": ["Zr", "Zr", "Zr", "Zr"]}, {"what": "Cl", "bonded_sites": ["Zr", "Zr", "Zr", "Zr"]}], "effective_polar_frequency_per_cm": 200, "ions'_part_of_the_permittivity_33": {"linear": 65.8, "between fields of ±1 MV/cm": 69.3}}}, "monoclinic (P2₁/c)": {"mean_static_permittivity": {"r²SCAN+rVV10": 20.3, "r²SCAN": 20.7, "PBEsol": 21.1, "LDA": 19.9, "HSE06": 19.8}, "static_permittivity's_principal_values": {"r²SCAN+rVV10": [16.7, 21.3, 22.8], "r²SCAN": [17.1, 21.7, 23.1], "PBEsol": [17.4, 22.2, 23.9], "LDA": [16.4, 20.8, 22.5], "HSE06": [16.8, 20.6, 22.0]}, "mean_optical_permittivity": {"r²SCAN+rVV10": 4.99, "r²SCAN": 4.95, "PBEsol": 5.41, "LDA": 5.41, "HSE06": 4.6}, "Hill_bulk_and_shear_moduli_GPa": {"r²SCAN+rVV10": [170, 95]}, "gap_eV": {"r²SCAN+rVV10": 3.95, "r²SCAN": 3.97, "PBEsol": 3.45, "LDA": 3.43, "HSE06": 5.03}, "lattice_constants_A": {"r²SCAN+rVV10": [5.277, 5.142, 5.258], "r²SCAN": [5.314, 5.166, 5.256], "PBEsol": [5.282, 5.14, 5.238], "LDA": [5.227, 5.098, 5.207], "HSE06": [5.311, 5.163, 5.229]}, "what_explains_them_in_r²SCAN+rVV10": {"angles_deg": [90.0, 90.0, 99.0], "volume_per_cation_site_A3": 35.22, "density_g_per_cm3": 5.835, "by_element": {"Zr": {"coordination": 6.7, "bond_A": 2.146, "bader_charge_e": 2.67, "mean_born_charge_e": 5.29, "shift_against_O_pm_per_MV_per_cm": 0.58}, "O": {"coordination": 3.4, "bond_A": 2.147, "bader_charge_e": -1.34, "mean_born_charge_e": -2.66}, "N": {"coordination": 3.9, "bond_A": 2.104, "bader_charge_e": -1.67, "mean_born_charge_e": -3.29, "shift_against_O_pm_per_MV_per_cm": 0.15}, "Cl": {"coordination": 3.2, "bond_A": 2.519, "bader_charge_e": -0.7, "mean_born_charge_e": -1.23, "shift_against_O_pm_per_MV_per_cm": 0.25}}, "largest_shear_stress_that_the_held_shape_leaves_GPa": 1.1, "vacancies'_and_guest_anions'_sites": [{"what": "N", "bonded_sites": ["Zr", "Zr", "Zr", "Zr"]}, {"what": "Cl", "bonded_sites": ["Zr", "Zr", "Zr"]}], "effective_polar_frequency_per_cm": 344, "ions'_part_of_the_permittivity_33": {"linear": 16.2, "between fields of ±1 MV/cm": 16.2}}}}, "changes": {"from": "ZrO2, stress-free", "the polar phase's mean static permittivity": {"r²SCAN+rVV10": 0.4, "r²SCAN": 0.6, "PBEsol": 0.3, "LDA": 0.3, "HSE06": 0.5, "methods_agree_on_the_sign": "yes"}, "the polar phase's e33, in C/m²": {"r²SCAN+rVV10": 0.03, "r²SCAN": -0.01, "PBEsol": 0.02, "LDA": 0.05, "HSE06": -0.06, "methods_agree_on_the_sign": "no"}, "the polar phase's d33 with its plane clamped, in pm/V": {"r²SCAN+rVV10": -0.03, "r²SCAN": -0.14, "PBEsol": -0.04, "LDA": 0.03, "HSE06": -0.25, "methods_agree_on_the_sign": "too close to tell"}, "the tetragonal phase's mean static permittivity": {"r²SCAN+rVV10": 3.0, "r²SCAN": -7.3, "PBEsol": -16.9, "LDA": 4.5, "HSE06": -20.4, "methods_agree_on_the_sign": "no"}, "the monoclinic phase's mean static permittivity": {"r²SCAN+rVV10": 0.5, "r²SCAN": 0.6, "PBEsol": 0.5, "LDA": 0.4, "HSE06": 0.6, "methods_agree_on_the_sign": "yes"}}, "r²SCAN+rVV10_structure_of_the_polar_phase": {"cell_A": [[10.575, 0.0, 0.0], [0.0, 10.159, 0.0], [0.0, 0.0, 10.199]], "fractional_positions": {"Zr": "0.9857 0.9936 0.9991; 0.9830 0.9885 0.5042; 0.0155 0.7536 0.7511; 0.0159 0.7581 0.2519; 0.9858 0.4924 0.9990; 0.9838 0.4876 0.4979; 0.0197 0.2555 0.7491; 0.0146 0.2592 0.2482; 0.7641 0.9900 0.7515; 0.7678 0.9940 0.2576; 0.7375 0.7713 0.0197; 0.7323 0.7561 0.5032; 0.7829 0.4539 0.7375; 0.7662 0.4946 0.2488; 0.7341 0.2576 0.0029; 0.7375 0.2563 0.4962; 0.4827 0.9952 0.0001; 0.4849 0.9957 0.4979; 0.4950 0.7711 0.7445; 0.5138 0.7607 0.2527; 0.4874 0.4942 0.9990; 0.4856 0.4926 0.4990; 0.5157 0.2582 0.7491; 0.5152 0.2614 0.2494; 0.2593 0.9959 0.7471; 0.2649 0.9926 0.2493; 0.2334 0.7590 0.0003; 0.2312 0.7571 0.4985; 0.2665 0.4910 0.7493; 0.2663 0.4923 0.2489; 0.2360 0.2621 0.0010; 0.2352 0.2586 0.4979", "O": "0.8640 0.8577 0.8829; 0.8813 0.8512 0.6297; 0.8663 0.8542 0.3788; 0.8850 0.8609 0.1313; 0.9381 0.5804 0.8158; 0.8162 0.5845 0.5599; 0.9352 0.5897 0.3152; 0.8183 0.5961 0.0688; 0.8753 0.3432 0.8789; 0.8648 0.3568 0.3674; 0.8839 0.3599 0.1227; 0.9357 0.0848 0.8153; 0.8125 0.0812 0.5652; 0.9338 0.0924 0.3240; 0.8173 0.0909 0.0717; 0.6111 0.8918 0.8795; 0.6271 0.8962 0.6280; 0.6167 0.8954 0.3777; 0.6323 0.9018 0.1319; 0.5593 0.6655 0.5617; 0.6843 0.6643 0.3162; 0.5692 0.6633 0.0694; 0.6203 0.3922 0.8733; 0.6338 0.3914 0.6211; 0.6160 0.3957 0.3728; 0.6345 0.3962 0.1235; 0.6853 0.1595 0.8187; 0.5670 0.1608 0.5678; 0.6827 0.1619 0.3148; 0.5651 0.1628 0.0674; 0.3591 0.8618 0.8720; 0.3764 0.8613 0.6193; 0.3650 0.8573 0.3727; 0.3845 0.8570 0.1223; 0.4363 0.5955 0.8198; 0.3170 0.5926 0.5708; 0.4334 0.5910 0.3178; 0.3182 0.5916 0.0687; 0.3692 0.3585 0.8742; 0.3865 0.3581 0.6241; 0.3660 0.3579 0.3735; 0.3854 0.3590 0.1236; 0.4341 0.0899 0.8173; 0.3182 0.0934 0.5700; 0.4337 0.0924 0.3187; 0.3162 0.0928 0.0705; 0.1131 0.8922 0.8743; 0.1315 0.8901 0.6254; 0.1150 0.8940 0.3750; 0.1342 0.8950 0.1244; 0.1856 0.6600 0.8194; 0.0665 0.6575 0.5703; 0.1836 0.6598 0.3188; 0.0669 0.6615 0.0684; 0.1204 0.3952 0.8745; 0.1393 0.3910 0.6236; 0.1160 0.3922 0.3727; 0.1347 0.3956 0.1241; 0.1870 0.1599 0.8242; 0.0738 0.1510 0.5725; 0.1834 0.1602 0.3176; 0.0664 0.1622 0.0682", "N": "0.8894 0.3427 0.6175", "Cl": "0.6987 0.6673 0.7979"}}, "notes_on_the_results": {"doubts": ["In r²SCAN+rVV10, r²SCAN, PBEsol and HSE06 the tetragonal cell has distorted with the cell's own period, and only 41 to 72% of the Hf and Zr that could have eight bonds keep them. That can halve its permittivity. The other methods are in a less distorted form.", "The methods disagree widely on the tetragonal phase's mean static permittivity: from 31.9 to 51.7."]}, "run_times": ["one phase's search with PET-MAD, and its r²SCAN+rVV10 relaxations in our DFT code, 6 runs (96 atoms): 580 to 2,874 s each on 8 vCPUs (AMD EPYC, Intel Xeon).", "r²SCAN+rVV10 relaxations and responses to fields and strains, for 3 phases, in our DFT code (96 atoms): 2,283 s on 16 vCPUs (AMD EPYC).", "the phases relaxed again in r²SCAN, in our DFT code, with steps from PET-MAD (96 atoms): 626 s on 8 vCPUs (Intel Xeon).", "r²SCAN relaxations and responses to fields and strains, for 3 phases, in our DFT code (96 atoms): 2,347 s on 16 vCPUs (Intel Xeon).", "the phases relaxed again in PBEsol, in our DFT code, with steps from PET-MAD (96 atoms): 659 s on 8 vCPUs (Intel Xeon).", "PBEsol relaxations and responses to fields and strains, for 3 phases, in our DFT code (96 atoms): 1,367 s on 16 vCPUs (Intel Xeon).", "the phases relaxed again in LDA, in our DFT code, with steps from PET-MAD (96 atoms): 572 s on 8 vCPUs (Intel Xeon).", "LDA relaxations and responses to fields and strains, for 3 phases, in our DFT code (96 atoms): 1,045 s on 16 vCPUs (AMD EPYC).", "HSE06 relaxations and responses to fields and strains, for 3 phases, in our DFT code (96 atoms): 359 s on one H100."]}